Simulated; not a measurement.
{"formula": "CaRhAs", "space_group": "P-62m", "property": "orbital make-up of the electronic states", "method": {"name": "r²SCAN, with Löwdin's projections of the states", "program": "our DFT code", "known_error": "In our tests on 61 crystals, our DFT code and VASP agreed within 0.05 eV on a centre and 1 point on a share nine times in ten, but another choice of orbitals often changes a share by 10 to 60% of itself, and typically moves a centre by 0.1 eV, or by 0.3 for an early metal's d and 0.7 for a metal's p."}, "notes": ["Our DFT code projects the states on free atoms' orbitals, made orthogonal by Löwdin's method, and our own script averages over energy, so counts and shares are approximate.", "A shell's centre is the mean energy of the middle 80% of its filled states, over all its element's atoms, and its marks are the means around their 10% and 90% points. Its count includes its share of the bonds, so a formally empty shell has one too.", "Energies are from the Fermi level, and states are counted down to −12 eV, or −17 for As 4s and As 4p. A shell may have gaps between its marks, so its centre is a mean and needn't be a level. Weight in a distant band can pull a mark far out, and the centre too.", "Densities of states are of both spins, and are converged to about 5%, except beside narrow peaks and in dips. Those at the Fermi level are averaged over about 0.1 eV, so beside a steep edge they take in its tail.", "The rest of the states lies in shells that aren't named, such as most elements' outer s, or in no orbital, as between the atoms. Most metals' empty p shells aren't projected on, so their neighbours' counts and shares take in part of that weight.", "The empty d shell of Ca is projected on for the shares, and not for the counts.", "The d shell of Ca is wide enough to take in part of the neighbours' states, so its weight at the Fermi level can be too high."], "values": {"filled_shells": {"Rh 4d": {"electrons_per_atom": 8.5, "centre_eV": -2.18, "lower_mark_eV": -4.3, "upper_mark_eV": -0.8}, "As 4s": {"electrons_per_atom": 1.7, "centre_eV": -11.01, "lower_mark_eV": -12.1, "upper_mark_eV": -8.3}, "As 4p": {"electrons_per_atom": 4.2, "centre_eV": -2.98, "lower_mark_eV": -5.0, "upper_mark_eV": -0.7}}, "states_at_the_fermi_level_per_eV_per_atom": 0.21, "mean_states_per_eV_per_atom_in_ranges_from_the_fermi_level": {"−1.5 to 0 eV": 0.89, "−0.3 to 0 eV": 0.37, "0 to 0.3 eV": 0.2, "0 to 1.5 eV": 0.38}, "shares_at_the_fermi_level_percent": {"Rh 4d": 49, "As 4p": 27, "Ca 3d": 16, "As 4s": 1, "the rest": 6}, "states_at_the_fermi_level_per_eV_per_atom_of_its_element": {"Ca 3d": 0.1, "Rh 4d": 0.31, "As 4s": 0.009, "As 4p": 0.17}}, "structure": {"cell": {"a": 6.864, "c": 4.067}, "sites": [["Ca", "3f", 0.4209, 0, 0], ["Rh", "3g", 0.7699, 0, 0.5], ["As", "1a", 0, 0, 0], ["As", "2d", "1/3", "2/3", 0.5]], "relaxed_in": "r²SCAN", "starting_structure": "a calculated one from the Alexandria database"}, "ground_state": {"method": "r²SCAN", "program": "our DFT code", "energy_above_hull_meV_per_atom": 13, "magnetic_order": "none"}, "notes_on_the_results": {"notes": ["Within 1.5 eV of the Fermi level the density of states, per eV and atom and averaged over about 0.1 eV, is highest (1.91) at the lower end of that range. Within 1.5 eV of the Fermi level it is lowest (0.19) at +0.10 eV."]}, "run_times": {"this_property": ["Our DFT code, r²SCAN single point with density of states, 2 runs (9 atoms, 324 k-points, 1,936-point k-mesh for the density of states): 67 to 76 s each on 4 vCPUs (AMD EPYC).", "Of these, the runs added for the analysis of the shells (methods run: r²SCAN) used 4.5 vCPU-minutes.", "Of these, the runs added for the analysis of the Fermi level (methods run: r²SCAN) used 5.1 vCPU-minutes.", "A calculation may also rest on runs that weren't added for it."]}}